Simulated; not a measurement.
{"material": "amorphous Si₈₉Ca₁₁ oxynitride with 27% N", "family": "silicate glasses and oxynitrides", "design": {"base": "Si", "second": "Ca", "second_percent": 11, "third": null, "third_percent": 0, "fourth": null, "fourth_percent": 0, "nitrogen": 27}, "nominal_atomic_percent": {"Ca": 4.13, "N": 16.87, "O": 45.61, "Si": 33.39}, "method": "One cell of this glass, which learned potentials quenched from the melt and DFT then relaxed. One cell's values scatter about the glass's. Springs kept the hot anions from pairing. So fast a quench leaves more disorder than a real glass has, and the composition may really crystallise or unmix. VASP then calculated the cells in r²SCAN+rVV10 at one k-point, without spin. A cell counts as relaxed if no force is over 0.15 eV/Å. A learned potential proposes how the ions follow a strain or a field, and directions in which it slides are pinned. That can leave one cell's modulus a fifth too high. The moduli are Voigt's averages, an upper bound. Neighbours are counted within 1.32 times the cation's usual distance to its three nearest anions, and their means are over the cations. The mean bond length averages each kind of bond's median. The formation energy is from the elements' crystals and molecules, whose runs had their own cutoff and k-meshes, with no correction. The electrons' responses are plain r²SCAN's. The spectrum is of independent electrons on a finer mesh, with the empty bands raised by HSE06's shift. Tauc's line is fitted where α is 30,000 to 200,000 per cm, and no gap is given where it ends well below the cells' lowest transitions. The index is at 633 nm, from ε∞ in a finite field, with that spectrum's dispersion.", "check_against_measurements": {"summary": "Against measurements on dense films and bulk glasses of oxides and oxynitrides, this method's mean error, and its root-mean-square error in a change, were: density 1% low and 5% (45 cases); Young's modulus 18% low and 21% (29 cases); index 1% high and 3% (34 cases); dielectric constant κ 3% low and 37% (76 cases); Tauc gap 13% low and 23% (31 cases, and 1 with no value). Over amorphous materials of all sorts, they were 1% high and 2% for 50 bond lengths, and 1% high and 13% for 53 coordination numbers. No formation energy or thermal conductivity was compared.", "properties": {"density": {"bar": "met", "least_change_taken_as_resolved": "12%"}, "Young's modulus": {"bar": "missed, with an error in a change of 21% (23% among films), against a bar of 11% and 64% for predicting no change", "least_change_taken_as_resolved": "26%"}, "refractive index": {"bar": "missed, with an error in a change of 4.1% among films, against a bar of 3.5% and 19% for predicting no change", "least_change_taken_as_resolved": "7%"}, "dielectric constant κ": {"bar": "missed, with an error in a change of 37% (45% among films), against a bar of 15% and 90% for predicting no change", "least_change_taken_as_resolved": "45%"}, "Tauc gap": {"bar": "missed, with an error in a change of 23%, against a bar of 9% and 39% for predicting no change", "least_change_taken_as_resolved": "26%"}, "mean bond length": {"bar": "missed, with an error in a change of 2.7% among films, against a bar of 2% and 22% for predicting no change", "least_change_taken_as_resolved": "4%"}, "mean coordination number": {"bar": "missed, with an error in a change of 13% (15% among films), against a bar of 10% and 69% for predicting no change", "least_change_taken_as_resolved": "17%"}}}, "atoms_in_the_cell": {"Ca": 4, "N": 16, "O": 44, "Si": 32}, "density_g_per_cm3": 2.543, "youngs_modulus_gpa": 86.604, "mean_coordination": 4.139, "mean_bond_length_angstrom": 1.79, "formation_energy_ev_per_atom": -2.447, "bulk_modulus_gpa": 53.339, "shear_modulus_gpa": 35.222, "failures": [], "structure_from_the_learned_potential": {"cubic_cell_side_angstrom": 10.929, "positions_angstrom": {"Ca": [[0.914, 10.094, 10.524], [10.431, 1.492, 7.062], [10.814, 1.685, 2.584], [10.077, 6.174, 9.51]], "N": [[5.86, 1.37, 5.853], [1.588, 2.267, 3.96], [1.795, 10.059, 2.186], [9.234, 5.548, 4.09], [5.347, 2.235, 8.106], [1.581, 10.695, 5.161], [1.485, 5.369, 10.683], [3.449, 7.641, 5.557], [3.045, 1.809, 6.53], [1.219, 0.207, 8.057], [3.783, 10.233, 7.547], [9.634, 3.498, 8.541], [10.215, 10.055, 3.632], [1.675, 8.534, 6.974], [10.186, 10.191, 6.545], [0.679, 6.281, 5.633]], "O": [[0.499, 2.919, 0.884], [5.091, 9.482, 9.85], [10.909, 3.761, 6.237], [2.947, 6.694, 9.278], [8.695, 2.913, 3.509], [1.8, 4.612, 2.468], [5.043, 2.793, 10.848], [7.851, 6.156, 1.835], [1.624, 4.939, 7.813], [6.29, 1.617, 3.214], [4.867, 3.945, 5.919], [2.388, 4.456, 5.153], [3.866, 0.919, 4.129], [4.619, 5.889, 3.978], [6.967, 10.496, 0.34], [0.618, 7.924, 10.091], [9.415, 5.84, 6.923], [4.056, 3.529, 3.45], [7.822, 9.09, 2.745], [1.173, 8.275, 4.145], [3.824, 8.171, 3.023], [10.349, 5.264, 1.478], [2.736, 8.028, 0.663], [6.073, 5.332, 0.103], [8.486, 1.18, 1.775], [6.12, 7.842, 4.498], [6.493, 10.484, 7.9], [7.874, 9.906, 5.176], [4.922, 8.126, 7.629], [9.429, 7.935, 5.208], [9.952, 7.669, 2.266], [6.658, 4.33, 4.083], [8.368, 3.704, 5.982], [3.223, 1.367, 9.359], [7.998, 1.601, 7.835], [7.051, 3.388, 1.519], [8.193, 6.784, 10.213], [7.372, 3.285, 9.917], [5.686, 10.195, 3.918], [6.21, 7.916, 0.714], [4.489, 9.906, 1.306], [3.569, 3.995, 9.174], [9.556, 10.006, 0.893], [8.961, 1.141, 10.156]], "Si": [[4.536, 7.45, 4.267], [3.167, 9.096, 1.872], [2.472, 1.211, 4.929], [7.546, 2.273, 2.526], [9.501, 4.201, 7.049], [6.34, 3.749, 0.135], [3.442, 8.608, 6.98], [9.408, 9.186, 2.378], [9.357, 6.149, 2.413], [0.912, 10.064, 6.75], [5.191, 9.601, 8.275], [5.722, 9.417, 0.382], [1.934, 7.111, 10.534], [1.07, 9.841, 3.702], [4.652, 2.459, 6.532], [5.44, 0.791, 4.312], [9.928, 6.447, 5.425], [1.726, 7.615, 5.501], [9.473, 9.577, 5.221], [4.314, 2.576, 9.419], [2.417, 3.688, 3.672], [2.813, 0.691, 7.887], [8.22, 4.199, 4.437], [8.418, 0.218, 0.463], [6.497, 1.108, 7.42], [0.84, 4.446, 1.13], [7.115, 6.586, 0.417], [8.503, 2.444, 9.178], [5.061, 4.418, 4.367], [6.902, 9.193, 4.095], [2.45, 5.128, 9.211], [1.262, 4.802, 6.225]]}}, "structure_relaxed_by_dft": {"cubic_cell_side_angstrom": 10.906, "positions_angstrom": {"Ca": [[0.917, 10.039, 10.485], [10.442, 1.5, 7.112], [10.827, 1.647, 2.552], [10.022, 6.158, 9.503]], "N": [[5.846, 1.353, 5.846], [1.579, 2.263, 3.947], [1.776, 10.054, 2.192], [9.214, 5.544, 4.085], [5.342, 2.222, 8.096], [1.576, 10.676, 5.167], [1.498, 5.355, 10.663], [3.455, 7.637, 5.52], [3.029, 1.807, 6.535], [1.222, 0.18, 8.066], [3.791, 10.208, 7.535], [9.629, 3.503, 8.535], [10.188, 10.048, 3.631], [1.687, 8.51, 6.959], [10.158, 10.186, 6.545], [0.681, 6.259, 5.62]], "O": [[0.488, 2.917, 0.872], [5.079, 9.44, 9.827], [10.879, 3.745, 6.219], [2.941, 6.683, 9.243], [8.697, 2.901, 3.515], [1.779, 4.624, 2.465], [5.038, 2.767, 10.851], [7.816, 6.145, 1.854], [1.634, 4.904, 7.792], [6.295, 1.6, 3.21], [4.858, 3.927, 5.892], [2.392, 4.444, 5.134], [3.853, 0.936, 4.133], [4.599, 5.864, 3.933], [6.953, 10.485, 0.325], [0.59, 7.888, 10.058], [9.394, 5.835, 6.915], [4.045, 3.514, 3.412], [7.804, 9.092, 2.723], [1.163, 8.262, 4.142], [3.812, 8.138, 2.974], [10.312, 5.262, 1.454], [2.712, 8.078, 0.612], [6.032, 5.326, 0.129], [8.486, 1.159, 1.783], [6.115, 7.809, 4.462], [6.508, 10.455, 7.899], [7.842, 9.889, 5.164], [4.928, 8.1, 7.593], [9.415, 7.931, 5.208], [9.937, 7.656, 2.261], [6.645, 4.313, 4.059], [8.332, 3.702, 5.981], [3.227, 1.351, 9.36], [7.993, 1.608, 7.819], [7.073, 3.378, 1.51], [8.153, 6.788, 10.216], [7.341, 3.298, 9.885], [5.648, 10.16, 3.905], [6.175, 7.914, 0.753], [4.472, 9.929, 1.301], [3.582, 3.983, 9.155], [9.554, 9.981, 0.882], [8.94, 1.151, 10.136]], "Si": [[4.529, 7.425, 4.224], [3.154, 9.106, 1.858], [2.456, 1.217, 4.931], [7.55, 2.263, 2.527], [9.474, 4.194, 7.04], [6.323, 3.746, 0.148], [3.449, 8.592, 6.949], [9.396, 9.173, 2.376], [9.329, 6.14, 2.412], [0.907, 10.032, 6.746], [5.201, 9.569, 8.255], [5.702, 9.41, 0.386], [1.926, 7.099, 10.498], [1.063, 9.83, 3.708], [4.642, 2.45, 6.525], [5.426, 0.784, 4.302], [9.908, 6.441, 5.419], [1.729, 7.589, 5.486], [9.443, 9.573, 5.219], [4.317, 2.56, 9.416], [2.408, 3.682, 3.65], [2.812, 0.681, 7.888], [8.205, 4.19, 4.432], [8.409, 0.217, 0.459], [6.494, 1.101, 7.407], [0.829, 4.445, 1.123], [7.072, 6.58, 0.442], [8.485, 2.459, 9.164], [5.047, 4.4, 4.337], [6.882, 9.173, 4.072], [2.456, 5.109, 9.189], [1.261, 4.779, 6.208]]}}, "run_times": ["melt and quench on the learned potential PET-MAD-S 1.6 (with VASP's single points, to correct its pressure), 6 runs (96 to 104 atoms): 7,236 to 8,113 s each on 4 vCPUs (AMD EPYC, Intel Xeon).", "r²SCAN+rVV10 relaxation in VASP, 6 runs (96 to 104 atoms): 320 to 1,193 s each on 16 vCPUs (AMD EPYC).", "r²SCAN response to a field in VASP, 4 runs (96 to 104 atoms): 789 to 2,522 s each on 16 vCPUs (AMD EPYC, Intel Xeon).", "r²SCAN+rVV10 force constants in VASP, 4 runs (96 to 104 atoms): 401 to 756 s each on 16 vCPUs (AMD EPYC, Intel Xeon).", "r²SCAN+rVV10 elastic constants in VASP, 6 runs (96 to 104 atoms): 654 to 1,372 s each on 16 vCPUs (AMD EPYC, Intel Xeon).", "HSE06 levels in VASP, 4 runs (96 to 104 atoms): 155 to 195 s each on 16 vCPUs (AMD EPYC).", "r²SCAN optical spectrum in VASP, 4 runs (96 to 104 atoms): 315 to 779 s each on 16 vCPUs (AMD EPYC, Intel Xeon).", "r²SCAN response to a field in VASP (again, by damped steps, as the Born charges had missed their sum rule) (104 atoms): 3,245 s on 16 vCPUs (AMD EPYC)."]}